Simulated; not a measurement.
{"step": "Si–Si + a free H atom → Si• + H–Si, or a bridge of H", "site": "a vacancy of O", "place": "6.1 Å into the amorphous SiO₂ from interface 1, the Ga face, (0001), of GaN under SiO₂", "stack": "SiO₂ on the polar faces of GaN", "series": ["the reactions of one O vacancy (at O218, a vacancy of O) in a stack of SiO₂ on the polar faces of GaN, by the reagent", "the step Si–Si + a free H atom → Si• + H–Si, or a bridge of H, at the O vacancy of amorphous SiO₂ in a stack of SiO₂ on the polar faces of GaN, by its depth at interface 1, the Ga face, (0001), of GaN under SiO₂"], "model": "The clean cell has 266 atoms and is 11.5 × 11.5 Å in the plane. It repeats 12 Å of GaN and 13 Å of amorphous SiO₂, with no vacuum. In the plane the GaN has r²SCAN's lattice constant (a = 3.184 Å). The film is one small, fully bonded network of about 2.3 g/cm³, which stands in for the glass. Interface 1 has 12 Ga–O bonds to the film. Interface 2 has seven N–Si and four N–Ga bonds to the film, with four Ga atoms in the film beside it. Both faces' bonding was chosen by counting electrons, to fill every bond and to offset the crystal's polarisation. The cell has one threefold Ga atom and three threefold O atoms. The cell is one of 48 networks that were annealed by switching bonds under a model of springs, with six H atoms on chosen sorts of site. The learned potential PET-MAD relaxed the lowest, and r²SCAN chose among eight for a low energy, a clean gap, a small field in the channel and a usual density. The cell was aged until 47 anneals and pushes with PET-MAD proposed nothing that r²SCAN put 0.01 eV lower. r²SCAN then relaxed its atoms and its period. A real interface has many local structures, and this is only one.", "method": "Plane-wave PAW DFT in our DFT code, with waves that fade out about a cutoff of 510 eV and end at 561, the one k-point (¼, ¼, ¼) and 0.01 eV of Gaussian smearing. A model of springs sketched routes for this step, with its possible partners and the sides from which they meet. A learned potential followed those, and proposed 4 routes. The meta-GGA r²SCAN took a single point at each one's top, and relaxed the ends of the lowest 2, with all atoms free in a fixed lattice. It ran a climbing-image nudged elastic band of five inner images on 1 of them. The screened hybrid HSE06 then relaxed that route's ends and band again. The values in the double range-separated hybrid HISS and the long-range corrected hybrid LC-ωPBE are single points on HSE06's structures. The values in r²SCAN+rVV10 and the GGA RPBE are single points on r²SCAN's structures. The periodic images of each stage's fitted dipole are removed by this study's own model of layered dielectrics. Every functional's start, top and end were solved with a search for lower electronic states. This is one step at one site of one model, and another mechanism can be lower. The energies have no vibrations, tunnelling or temperature.", "known_errors": "Against 10 measured activation energies of H₂'s reaction with dangling bonds and of the H's loss, with zero-point terms, HSE06 was 0.35 eV off on average (16% of their size). That missed our marks, but beat predicting no change between like cases. The others' mean misses were: HISS 0.36 eV (17%), r²SCAN 0.39 eV (18%). At the Si and Ge of a channel, its barriers counted from H₂ in the gas were on average 0.33 eV too low (21%), and its energies to free an H atom 0.48 eV too high (18%). Some of the measured barriers count from H₂ dissolved in the oxide, which could move that first error by 0.1 eV (6%) either way. Those are all in Si, SiGe, SiC or SiO₂, and no other material's, passivant's or step's energy was checked. In 162 cases drawn at random, a wider search from another seed found a top over 0.1 eV lower in r²SCAN for 11, by up to 1.05 eV (65% of its barrier). In 124 cases, VASP's r²SCAN barrier on the same structures differed by 0.01 eV on average (0.9%). A site alone was relaxed once from the clean stack's structure, with no search for lower forms. ", "notes": ["In HSE06 the start lies under 0.03 eV below the top, and so is hardly a minimum.", "In r²SCAN the start reacted as it relaxed, so it was relaxed again with Si203–H267 held apart, at about a learned potential's distance. It is no minimum, and energies that count from it depend on that distance.", "In r²SCAN the program warned that the band's barrier is doubtful.", "In r²SCAN no point of the path is higher than its start, which stands for the top."], "conventions": "The reaction energy is the end's less the start's. Each is this route's own local minimum, with the reactants or the products side by side, and their lowest form can lie well under it. Atoms keep their numbers in the clean stack, but for added ones and the site's own H, which follow those, and z runs across the layers. Each near atom is given in one periodic image, so a bond may cross the cell's edge. An IAO charge is an atom's charge in our DFT code's intrinsic atomic orbitals.", "bonds_in_HSE06": {"broken": ["Si199–Si203"], "formed": ["Si203–H267"]}, "barrier_eV": {"HSE06": 0.01, "HISS": 0.02, "LC-ωPBE": 0.03, "r²SCAN": 0.0, "r²SCAN+rVV10": 0.0, "RPBE": 0.0}, "reverse_barrier_eV": {"HSE06": 2.02, "HISS": 2.25, "LC-ωPBE": 2.13, "r²SCAN": 1.97, "r²SCAN+rVV10": 1.91, "RPBE": 1.63}, "reaction_energy_eV": {"HSE06": -2.02, "HISS": -2.23, "LC-ωPBE": -2.1, "r²SCAN": -1.97, "r²SCAN+rVV10": -1.91, "RPBE": -1.63}, "eV over the neutral site alone and a free H atom": {"start": {"HSE06": 0.07, "HISS": 0.05, "LC-ωPBE": 0.06, "r²SCAN": -0.09, "r²SCAN+rVV10": -0.17, "RPBE": 0.19}, "top": {"HSE06": 0.07, "HISS": 0.07, "LC-ωPBE": 0.09, "r²SCAN": -0.09, "r²SCAN+rVV10": -0.17, "RPBE": 0.19}, "end": {"HSE06": -1.95, "HISS": -2.18, "LC-ωPBE": -2.04, "r²SCAN": -2.06, "r²SCAN+rVV10": -2.08, "RPBE": -1.44}}, "agreement_of_the_functionals": {"spread_of_the_barrier": "0.03 eV, where HSE06's barrier is 0.01 eV", "all_give_the_reaction_energy_one_sign": true}, "paths": {"HSE06": {"distance_along_it_angstrom": [0.0, 0.48, 1.33, 2.82, 2.92, 4.36, 4.63], "uncorrected_energy_eV": [0.0, 0.01, -0.36, -1.69, -1.73, -2.01, -2.02], "lengths_angstrom": {"Si199–Si203": [2.55, 2.56, 2.69, 3.54, 3.57, 3.92, 3.95], "Si203–H267": [2.95, 2.53, 1.66, 1.47, 1.47, 1.47, 1.47]}}, "r²SCAN": {"distance_along_it_angstrom": [0.0, 0.91, 1.69, 2.48, 3.27, 4.09, 4.97], "uncorrected_energy_eV": [0.0, -0.09, -0.68, -1.4, -1.76, -1.93, -1.97], "lengths_angstrom": {"Si199–Si203": [2.55, 2.58, 2.89, 3.35, 3.62, 3.8, 3.96], "Si203–H267": [3.06, 2.2, 1.54, 1.48, 1.48, 1.48, 1.47]}}}, "hydrogen's_vibrations_in_r²SCAN": {"moving_atoms_with_all_others_held": ["H267"], "harmonic_modes_per_cm": {"start": [156, 187, 316], "top": [156, 187, 316], "end": [846, 854, 2183]}, "zero_point_energy_to_add_eV": {"barrier": {"H": 0.0, "D": 0.0}, "reverse_barrier": {"H": -0.2, "D": -0.141}, "reaction_energy": {"H": 0.2, "D": 0.141}}}, "rates": {"about": "Estimates as (kT/h) exp(−barrier/kT), with any zero-point term above, and with no entropy or tunnelling. They are for atoms that already lie as at that end, so the supply of a reactant isn't in them. A barrier under 0.15 eV has none, nor has a path with no top between its ends, or an end that is held or that lies over a dip. The isotope ratio is from the harmonic partition functions of the modes above. An error of 0.1 eV is a factor of 18 at 125 °C, and of 6 at 400 °C.", "reverse at 125 °C": {"log10_per_second": {"HSE06": -10.1, "HISS": -13.0, "LC-ωPBE": -11.5}, "spread_in_decades": 2.9}, "reverse at 400 °C": {"log10_per_second": {"HSE06": -0.5, "HISS": -2.2, "LC-ωPBE": -1.3}, "spread_in_decades": 1.7}}, "electrons_in_HSE06": {"gap of GaN, eV": 3.21, "start": {"iao_charges": {"H267": 0.01, "Si199": 1.38, "Si203": 1.39}, "hirshfeld_spins": {"H267": 0.79}, "localised orbitals over the valence edge of GaN": [{"eV": -0.1, "spin": "down", "filling": 1.0, "largest_shares": {"Si199": 0.23, "Si203": 0.22, "O210": 0.11, "O224": 0.08}}, {"eV": 0.11, "spin": "up", "filling": 1.0, "largest_shares": {"H267": 0.21, "Si199": 0.2, "Si203": 0.19, "O210": 0.1}}, {"eV": 5.61, "spin": "down", "filling": 0.0, "largest_shares": {"H267": 0.46}}]}, "top": {"iao_charges": {"H267": 0.01, "Si199": 1.39, "Si203": 1.38}, "hirshfeld_spins": {"H267": 0.72}, "localised orbitals over the valence edge of GaN": [{"eV": -0.16, "spin": "down", "filling": 1.0, "largest_shares": {"Si199": 0.2, "Si203": 0.2, "O210": 0.1, "O224": 0.07}}, {"eV": 0.5, "spin": "up", "filling": 1.0, "largest_shares": {"H267": 0.32, "Si199": 0.19, "Si203": 0.17, "O210": 0.08}}, {"eV": 5.01, "spin": "down", "filling": 0.0, "largest_shares": {"H267": 0.54}}]}, "end": {"iao_charges": {"H267": -0.2, "Si199": 1.39, "Si203": 1.58}, "hirshfeld_spins": {"Si199": 0.63}, "localised orbitals over the valence edge of GaN": [{"eV": 2.11, "spin": "up", "filling": 1.0, "largest_shares": {"Si199": 0.52, "H267": 0.12, "O258": 0.1, "O237": 0.09}}, {"eV": 5.33, "spin": "down", "filling": 0.0, "largest_shares": {"Si199": 0.32, "H267": 0.08, "O258": 0.06, "O237": 0.05}}]}}, "ends_in_HSE06": {"start": [{"atom": "H267", "bonds_angstrom": {}}, {"atom": "Si199", "bonds_angstrom": {"O210": 1.628, "O258": 1.642, "O237": 1.658, "Si203": 2.548}, "bond_angles_degrees": [96.6, 103.9, 104.3, 110.6, 115.5, 124.7]}, {"atom": "Si203", "bonds_angstrom": {"O223": 1.617, "O224": 1.65, "O235": 1.653, "Si199": 2.548}, "bond_angles_degrees": [99.5, 103.1, 107.6, 107.8, 113.8, 124.1]}], "end": [{"atom": "H267", "bonds_angstrom": {"Si203": 1.471}}, {"atom": "Si199", "bonds_angstrom": {"O210": 1.623, "O258": 1.628, "O237": 1.638}, "bond_angles_degrees": [106.3, 107.6, 112.9]}, {"atom": "Si203", "bonds_angstrom": {"H267": 1.471, "O223": 1.596, "O224": 1.629, "O235": 1.636}, "bond_angles_degrees": [107.3, 108.3, 109.4, 109.6, 109.7, 112.5]}]}, "near_atoms_in_HSE06_angstrom": {"start": {"H267": [0.14, -0.33, -0.32], "Si203": [0.23, 2.38, 0.83], "O258": [1.13, -0.97, 2.23], "O223": [1.25, 2.32, -0.42], "Si199": [0.62, 0.56, 2.57], "O260": [-2.23, -0.09, -1.59], "O239": [-2.69, -0.47, 1.0], "O235": [-1.23, 2.67, 0.11], "O259": [2.49, -1.44, -1.57], "O227": [2.27, -2.76, 0.65], "O242": [-1.67, -2.66, -1.89], "O226": [0.65, -3.42, -1.19], "Si178": [2.02, 2.48, -1.84], "Si200": [2.38, -1.99, 2.04], "Si198": [2.15, -2.89, -0.94], "O219": [2.9, 1.13, -2.03], "O237": [-0.6, 0.35, 3.67], "Si207": [-2.75, 2.65, 0.69], "O221": [-2.45, 2.24, 2.23], "O210": [1.91, 1.26, 3.28], "O224": [0.62, 3.71, 1.73], "O215": [3.73, -1.09, 2.06], "Si188": [-2.03, 0.49, 4.41], "Si187": [-2.37, 3.2, 3.54], "Si183": [2.55, 2.51, 4.08], "Si193": [0.45, 4.39, 3.2], "O222": [-1.09, 4.18, 3.62], "O212": [1.39, 3.62, 4.26]}, "top, those over 0.1 Å from the start": {"H267": [0.0, 0.0, 0.0]}, "end, those over 0.1 Å from the start": {"H267": [0.35, 1.66, 1.0], "Si203": [0.19, 3.01, 0.45], "O258": [1.37, -1.49, 2.98], "O223": [1.22, 3.22, -0.76], "Si199": [0.68, -0.01, 2.94], "O235": [-1.32, 3.18, -0.17], "O227": [2.14, -2.55, 0.68], "Si178": [2.16, 2.71, -1.95], "Si200": [2.59, -2.13, 2.15], "O219": [2.65, 1.19, -1.71], "O237": [-0.54, -0.05, 4.03], "Si207": [-2.69, 2.79, 0.6], "O221": [-2.15, 2.36, 2.08], "O210": [1.83, 1.07, 3.32], "O224": [0.52, 4.12, 1.6], "Si188": [-2.02, 0.37, 4.5], "Si187": [-2.2, 3.17, 3.49], "Si183": [2.56, 2.34, 4.01], "Si193": [0.51, 4.48, 3.18], "O222": [-0.97, 4.19, 3.72], "O212": [1.5, 3.55, 4.05]}}, "other_routes_in_r²SCAN": ["Its start had the H atom bonded to the stack, and not free."], "run_times": ["r²SCAN relaxation in our DFT code (266 atoms): 59 s on 16 vCPUs (AMD EPYC).", "r²SCAN single point with a search for lower states in our DFT code, 4 runs (265 to 266 atoms): 203 to 345 s each on 16 vCPUs (AMD EPYC, Intel Xeon).", "sketches of the reaction's routes from a model of springs: 6 s on 2 vCPUs (AMD EPYC).", "searches for saddles and their ends with a learned potential, and not DFT (266 atoms): 38 s on one shared H100.", "r²SCAN single point in our DFT code, 4 runs (266 atoms): 124 to 268 s each on 16 vCPUs (Intel Xeon).", "r²SCAN relaxation of a reaction's end in our DFT code, 6 runs (265 to 266 atoms): 123 to 1,531 s each on 16 vCPUs (AMD EPYC, Intel Xeon).", "r²SCAN elastic band in our DFT code (266 atoms): 1,878 s on 32 vCPUs (Intel Xeon).", "HSE06 relaxation in our DFT code (266 atoms): 371 s on 16 vCPUs (AMD EPYC).", "HSE06 single point with a search for lower states in our DFT code, 2 runs (265 to 266 atoms): 38 to 41 s each on one H200.", "HSE06 relaxation of a reaction's end in our DFT code, 2 runs (266 atoms): 517 to 680 s each on 32 vCPUs (AMD EPYC 9755, Intel Xeon).", "HSE06 elastic band in our DFT code (266 atoms): 269 s on one H100.", "HSE06 single point with a search for lower states in our DFT code, 3 runs (266 atoms): 759 to 2,417 s each on 32 vCPUs (AMD EPYC, Intel Xeon).", "HSE06 relaxation of a reaction's end in our DFT code (265 atoms): 18 s on one H200.", "HISS single point with a search for lower states in our DFT code, 3 runs (266 atoms): 654 to 1,408 s each on 32 vCPUs (AMD EPYC, Intel Xeon).", "HISS single point with a search for lower states in our DFT code (266 atoms): 93 s on one H200.", "HISS single point with a search for lower states in our DFT code (265 atoms): 60 s on one H100.", "RPBE single point with a search for lower states in our DFT code, 4 runs (265 to 266 atoms): 155 to 227 s each on 16 vCPUs (AMD EPYC, Intel Xeon).", "r²SCAN+rVV10 single point with a search for lower states in our DFT code, 4 runs (265 to 266 atoms): 204 to 464 s each on 16 vCPUs (AMD EPYC, Intel Xeon).", "LC-ωPBE single point with a search for lower states in our DFT code, 4 runs (265 to 266 atoms): 1,660 to 2,182 s each on 32 vCPUs (AMD EPYC, Intel Xeon).", "LC-ωPBE single point with a search for lower states in our DFT code (266 atoms): 81 s on one H200.", "r²SCAN displacements of hydrogen in our DFT code, 2 runs (266 atoms): 824 to 861 s each on 16 vCPUs (AMD EPYC 9755, Intel Xeon)."]}